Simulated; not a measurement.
{"formula": "CaTi2O5", "space_group": "Cmcm", "property": "band gap under pressure", "method": {"name": "r²SCAN, from cells of slightly less and more volume with the shape and atoms relaxed, at 0 K", "program": "dft", "known_error": "In our tests of r²SCAN on nine mostly stiff crystals without moments, the gap's dE/d ln V was on average 1.0 eV from the measured one and its dE/dP 7 meV per GPa, though a soft crystal's error per GPa can be many times that."}, "notes": ["The remaining notes are on the crystal's structure and ground state.", "In a wide-gap oxide of Ti, V, Nb, Ta, Mo or W, the gap in r²SCAN is typically 0 to 15% below the measured edge of absorption, by our tests."], "caution": "Some of these results are doubtful; see the notes after them.", "structure": {"cell": {"a": 3.769, "b": 11.017, "c": 11.428}, "sites": [["Ca", "4c", 0, 0.095, 0.25], ["Ti", "8f", 0, 0.2065, 0.5973], ["O", "4c", 0, 0.7126, 0.25], ["O", "8f", 0, 0.0567, 0.6201], ["O", "8f", 0, 0.2378, 0.0758]], "relaxed_in": "r²SCAN", "starting_structure": "a calculated one from the Materials Project"}, "values": {"gap_slope_with_pressure_meV_per_GPa": -4.7, "gap_slope_with_log_volume_eV": 0.41, "least_direct_gap_slope_with_log_volume_eV": 0.35, "hydrostatic_bulk_modulus_GPa": 87.1}, "ground_state": {"method": "r²SCAN", "program": "dft", "energy_above_hull_meV_per_atom": 108, "band_gap_eV": 3.38, "magnetic_order": "none"}, "notes_on_the_results": {"notes": ["With 2% less and more volume (steps of 0.02 in ln V), and the shape and atoms relaxed, the pressure changes by +1.81 and −1.67 GPa, which is a bulk modulus of 87.1 GPa. Each 1% of volume changes a by 0.27%, b by 0.52% and c by 0.20%.", "The r²SCAN gap changes by −10 meV when squeezed and by +7 meV when stretched, so dE/d ln V is 0.41 eV and dE/dP is −4.7 meV per GPa.", "The least direct gap changes by −8 meV when squeezed and by +5 meV when stretched, so its dE/d ln V is 0.35 eV and its dE/dP is −4.0 meV per GPa.", "In this method a strain lowers the structure's energy, so it is mechanically unstable, and these results are for it with its symmetry kept.", "A slope of under 1 eV in the volume is within the method's error, so even its sign is unsure.", "The remaining notes are on the crystal's structure and ground state.", "The crystal lies 108 meV per atom above another structure of this formula, one built by analogy with a form of CaGe₂O₅, in space group Pbam."]}, "run_times": {"this_property": ["r²SCAN relaxation in a fixed cell, 6 runs (16 atoms, 180 k-points): from 7 s (1 step) to 19 s (5 steps) on 16 vCPUs (AMD EPYC), summing to 76 s.", "r²SCAN single point with band energies, 3 runs (16 atoms, bands at 31 k-points): from 15 s to 16 s (both of those: 40 k-points) on 4 vCPUs (AMD EPYC), summing to 47 s.", "Together these used 23 vCPU-minutes."]}}